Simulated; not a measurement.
{"formula": "K3EuSi2O7", "space_group": "P6_3/mmc", "property": "refractive index and optical absorption", "method": {"name": "r²SCAN by independent particles, moved to HSE06's gap, without excitons, local fields, phonons or spin–orbit coupling", "program": "dft", "known_error": "We have no test on magnets, and in our tests on 54 other crystals with direct gaps over 1.2 eV, it missed the refractive index measured below the gap by 3% on average."}, "notes": ["Spin–orbit coupling, which is left out, splits a partly filled f shell, and may change the gap and this spectrum markedly.", "The onsets share the error of HSE06's gap. We have no test on trivalent europium, whose empty 4f level may set the gap, and in our tests on three chalcogenides of divalent europium, whose gaps start from 4f levels, HSE06 was 1 to 1.5 eV narrower than the measured gap.", "The remaining notes are on the crystal's structure and ground state.", "r²SCAN puts Eu's filled 4f levels too high, which narrows the gap of a compound of divalent Eu or closes it, and its volume can be 5% too small. It also binds trivalent Eu too weakly, by about 0.6 eV for each Eu atom beyond its usual error, in our test against measurement.", "Beside the open 4f shell of trivalent Ce, Eu or Yb, the gap in r²SCAN usually opens at the 4f levels, and was 4 to 8 times too narrow in our tests on five oxides.", "r²SCAN can choose the wrong magnetic order, or give one to a crystal that really has none."], "caution": "Some of these results are doubtful; see the notes after them.", "structure": {"cell": {"a": 5.842, "c": 14.221}, "sites": [["K", "2b", 0, 0, 0.25], ["K", "4f", "1/3", "2/3", 0.587], ["Eu", "2a", 0, 0, 0], ["Si", "4f", "1/3", "2/3", 0.1341], ["O", "2c", "1/3", "2/3", 0.25], ["O", "12k", 0.1812, 0.3624, 0.0981]], "relaxed_in": "r²SCAN", "starting_structure": "a guess, made by putting other elements into another crystal's structure, and relaxing or resizing it with learned potentials"}, "values": {"refractive_index_at_long_wavelengths": 1.57, "electronic_permittivity": 2.48, "refractive_index_at_589_nm": 1.59, "refractive_index_at_589_nm_by_polarisation": {"across c": 1.59, "along c": 1.6}, "birefringence_at_long_wavelengths": 0.007, "birefringence_at_589_nm": 0.007, "abbe_number": 43, "onset_of_direct_absorption_at_1_per_μm_eV": 3.53, "onset_above_band_gap_eV": 0.02, "onset_of_direct_absorption_at_10_per_μm_eV": 8.65, "direct_absorption_at_589_nm_per_μm": 0, "efficiency_of_an_ideal_solar_cell_0.5_μm_thick_by_direct_absorption_percent": 0.9}, "measured": ["Measured on K3Eu(Si2O7) (type A): refractive index 1.709 (single crystal, along c).", "Measured on K3Eu(Si2O7) (type A): refractive index 1.713 (single crystal, in the basal plane)."], "ground_state": {"method": "r²SCAN", "program": "dft", "energy_above_hull_meV_per_atom": 0, "magnetic_order": "ferromagnetic", "kind_of_order_is_decided_in_this_method": false}, "notes_on_the_results": {"notes": ["Every transition is moved up by 2.75 eV, which makes the least direct gap 3.51 eV, as in HSE06. That is also its band gap.", "The transition across r²SCAN's least direct gap, at M, is forbidden or nearly so: its Kane energy 2|p|²/m is under 0.01 eV. No transition at that point up to 3.0 eV higher has a mean Kane energy of 1 eV.", "Some polarisation reaches 1 per μm at 3.52 eV, and at 3.62 eV all of them do, a spread of 0.10 eV. By axis, it is first reached at 3.52 eV across c and 3.62 eV along c. In between, the strongest absorption falls back to 1.5 per μm, at 3.62 eV.", "Up to 11 eV, the mean ε₂, smoothed by 0.1 eV, has peaks of 0.37 at 4.1 eV, 0.22 at 5.8 eV and 1.5 at 9.3 eV.", "The shift exceeds the gap that it corrects, so the strength of the absorption near the edge is uncertain. Where that absorption is strong, the index is uncertain too, even at long wavelengths. In a magnet one shift for all transitions is crude, and those within an ion's own shell, which colour many such crystals, are missing. r²SCAN misplaces the f levels of Eu, so the transitions from or to them are unreliable.", "The remaining notes are on the crystal's structure and ground state.", "Its Eu has a moment of about 6 μB, which marks it as trivalent, or nearly so. The real trivalent ion has no moment in its ground state, since its orbital moment, which is left out here, cancels its spin. r²SCAN also puts its one empty majority-spin 4f level at or just above the Fermi level, which closes any real gap or makes it far too narrow.", "The magnetic order is undecided, since the lowest states are too close to rank with confidence.", "The gap depends on the order: in r²SCAN and on the same k-points, another state, with opposed spins and no net moment, has a gap that is 0.06 eV wider."]}, "run_times": {"this_property": ["HSE06 single point with band energies (26 atoms, 32 k-points, bands at 3 k-points, spin-polarised): 1.8 min on 16 vCPUs (Intel Xeon).", "r²SCAN single point with independent-particle optics (26 atoms, 147 k-points, 210 bands, k·p interpolation between the k-points, spin-polarised): 77 s on 16 vCPUs (Intel Xeon).", "r²SCAN single point with independent-particle optics (26 atoms, 147 k-points, 1 k-point for the optics, 59 empty bands, spin-polarised): 34 s on 16 vCPUs (Intel Xeon).", "Together these used 58 vCPU-minutes."]}}